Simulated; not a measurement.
{"reaction": "NHCl2 → NCl2 + H", "what": "Loss of H from dichloroamine as a radical, in the gas", "about": "Each species is calculated as one uncharged molecule in vacuum, in its lowest form found, whatever its form in a real solid, liquid or vapour. Molecules are chosen to fill series, and some have never been made.", "series": ["Loss of H from MHCl2 as a radical, in the gas", "Loss of H from NHZ2 as a radical, in the gas", "Loss of H from NHₙCl₃₋ₙ as a radical, in the gas"], "method": {"program": "The DFT code, in Gaussian basis sets, with all electrons and scalar relativity (X2C).", "structures": "Shapes, conformers and spins were searched with the learned potential OrbMol-v2. The lowest few of each spin were then relaxed in PBE0-D3(BJ), which also gave the harmonic vibrations. That used x2c-TZVPPall on C and H, and the energies' basis on other atoms.", "energies": "Single points on those structures, each with a search for lower electronic states, in x2c-TZVPPall (quadruple zeta from K on) with added diffuse functions, and with no counterpoise correction. Open shells are unrestricted, and so is a singlet where that lowers it. Each species has the spin that is lowest in ωB97M-V, which is the main method. ωB97M(2) is a double hybrid.", "CCSD(T)": "On restricted Hartree–Fock orbitals, in x2c-TZVPPall, plus MP2's change on going to x2c-QZVPPall with added diffuse functions. Hf to Hg instead have cc-pwCVTZ-PP and cc-pwCVQZ-PP, with core potentials. The valence is correlated, with any shells just under it, and the rest is frozen. It isn't extrapolated to a complete basis.", "thermal_terms": "An ideal gas at 1 bar, of rigid rotors with PBE0-D3(BJ)'s unscaled harmonic vibrations. The entropy of modes under about 100 cm⁻¹ is damped by Grimme's formula. Only one conformer counts, so entropies and free energies of floppy molecules are rough. All the methods share these terms, and the spin–orbit shift.", "charges_and_bond_orders": "Intrinsic charges and spin populations come from the DFT code's own form of intrinsic atomic orbitals, and bond orders are Wiberg–Mayer indices in similar orbitals.", "spin_orbit_coupling": "Only degenerate radicals' first-order lowering is counted, from their PBE0 orbitals, or for a free atom from the DFT code's built-in PBE atom."}, "check_against_measurements": "This reaction counts as unchecked, as the check had too few cases like it. On 36 measured main-group bond enthalpies (nearly all to H, halogens or alkyls, and none of them to Ga or In), ωB97M-V is off by a mean of 10 kJ/mol (3.1%), and passes the marks that were set beforehand.", "check_of_the_search": "Of 139 random reactions that were searched again, with 2.5 times the effort and other random starts, 0 of 263 species and 2 of 32 saddles came out over 4 kJ/mol lower. The largest fall in a barrier was 41 kJ/mol (13%). The reaction enthalpies moved by a mean of 0.1 kJ/mol (0.04%). That leaves out 1 whose repeat hadn't ended.", "products_less_reactants": {"enthalpy_at_298_K_kJ_per_mol": {"ωB97M-V": 335.8, "PBE0-D3(BJ)": 316.0, "r²SCAN-D4": 305.6, "ωB97M(2)": 335.5, "CCSD(T)": 334.7}, "agreement": "The 5 values agree on its sign. They span 30 kJ/mol, or 9% of ωB97M-V's.", "its_parts_kJ_per_mol": {"ωB97M-V electronic energy": 364.4, "spin–orbit shift": 0.0, "PBE0-D3(BJ) zero-point energy": -34.4, "heating to 298 K": 5.9}, "PBE0-D3(BJ)_entropy_at_298_K_J_per_mol_K": 111, "ωB97M-V_Gibbs_energy_at_1_bar_kJ_per_mol": {"298 K": 303, "500 K": 279, "700 K": 255}, "D3(BJ)_dispersion's_part_of_PBE0's_value_kJ_per_mol": 1.3}, "the_broken_bond_in_PBE0-D3(BJ)": {"ligand": "H", "distances_Å": {"N–H": 1.018}, "bond_order": 0.86, "relaxed_force_constant_N_per_m": 675, "ligand's_intrinsic_charge_e": 0.35, "ligand's_Bader_charge_e": 0.42, "electronic_energy_to_part_the_unrelaxed_fragments_kJ_per_mol": 349, "their_relaxation_afterwards_kJ_per_mol": {"the rest": -6, "the ligand": 0}}, "ceilings_on_the_rate": {"method": "A rough ceiling, as no path was searched: the equilibrium constant, times the rate at which the two products would rejoin if every collision of hard spheres 5 Å across did so, and at most kT/h. A barrier to rejoining, a change of spin or the need to line up makes the real rate lower, perhaps by powers of ten. It's the forward rate alone, in the high-pressure limit, so a small molecule at a reactor's pressure can be far slower, and a surface far faster. The rates aren't checked against measurements, and an error of 10 kJ/mol changes one 8-fold at 300 °C. The methods share their entropies, whose error can be tenfold too, and isn't in the spread.", "200 °C": {"log10_of_the_rate_per_s": {"ωB97M-V": -20.6, "PBE0-D3(BJ)": -18.4, "r²SCAN-D4": -17.3, "ωB97M(2)": -20.6, "CCSD(T)": -20.5}, "spread_across_methods_in_powers_of_ten": 3.3, "in_ωB97M-V": {"set_by": "the products' parting", "ΔH_kJ_per_mol": 339, "log10_of_the_prefactor_of_exp(−ΔH/RT)_per_s": 16.8}}, "300 °C": {"log10_of_the_rate_per_s": {"ωB97M-V": -14.1, "PBE0-D3(BJ)": -12.3, "r²SCAN-D4": -11.3, "ωB97M(2)": -14.1, "CCSD(T)": -14.0}, "spread_across_methods_in_powers_of_ten": 2.8, "in_ωB97M-V": {"set_by": "the products' parting", "ΔH_kJ_per_mol": 340, "log10_of_the_prefactor_of_exp(−ΔH/RT)_per_s": 16.9}}, "400 °C": {"log10_of_the_rate_per_s": {"ωB97M-V": -9.5, "PBE0-D3(BJ)": -8.0, "r²SCAN-D4": -7.2, "ωB97M(2)": -9.5, "CCSD(T)": -9.4}, "spread_across_methods_in_powers_of_ten": 2.3, "in_ωB97M-V": {"set_by": "the products' parting", "ΔH_kJ_per_mol": 341, "log10_of_the_prefactor_of_exp(−ΔH/RT)_per_s": 16.9}}}, "species": [{"species": "NHCl2", "name": "dichloroamine", "formula": "HCl2N", "spin": "singlet", "starts_relaxed": {"by the learned potential": 16, "by DFT, until clearly higher": 3}, "in_PBE0-D3(BJ)": {"bonds_to_the_centre": [{"ligand": "H", "count": 1, "distances_Å": {"N–H": 1.018}, "bond_order": 0.86, "relaxed_force_constant_N_per_m": 675, "ligand's_intrinsic_charge_e": 0.35}, {"ligand": "Cl", "count": 2, "distances_Å": {"N–Cl": 1.735}, "bond_order": 1.0, "relaxed_force_constant_N_per_m": 276, "ligand's_intrinsic_charge_e": 0.06}], "angles_degrees": {"Cl–N–Cl": [111], "Cl–N–H": [103]}, "centre's_charge_e": {"intrinsic": -0.47, "Bader": -0.51}, "dipole_moment_D": 1.36, "highest_filled_level_eV": -7.84, "orbital_gap_eV": 5.78, "zero_point_energy_kJ_per_mol": 45.0, "entropy_at_298_K_J_per_mol_K": 275, "strongest_harmonic_infrared_bands_[cm⁻¹,km/mol]": [[647, 2], [717, 53], [1019, 39], [3499, 36]], "atoms_Å": "N 0.000 0.000 0.000; H 0.835 -0.487 -0.322; Cl 0.526 1.652 0.075; Cl -0.229 -0.648 1.594"}}, {"species": "NCl2", "name": "nitrogen dichloride", "formula": "Cl2N", "spin": "doublet", "⟨S²⟩_in_ωB97M-V": 0.756, "starts_relaxed": {"by the learned potential": 8, "by DFT, until clearly higher": 3}, "in_PBE0-D3(BJ)": {"bonds_to_the_centre": [{"ligand": "Cl", "count": 2, "distances_Å": {"N–Cl": 1.685}, "bond_order": 1.19, "relaxed_force_constant_N_per_m": 298, "ligand's_intrinsic_charge_e": 0.16}], "angles_degrees": {"Cl–N–Cl": [111]}, "centre's_charge_e": {"intrinsic": -0.32, "Bader": -0.24}, "centre's_intrinsic_spin_population": 0.78, "dipole_moment_D": 0.69, "highest_filled_level_eV": -7.92, "orbital_gap_eV": 4.36, "zero_point_energy_kJ_per_mol": 10.6, "entropy_at_298_K_J_per_mol_K": 271, "strongest_harmonic_infrared_bands_[cm⁻¹,km/mol]": [[709, 3], [728, 166]], "atoms_Å": "N 0.000 0.000 0.000; Cl -0.386 0.531 1.552; Cl 1.413 -0.917 0.009"}}, {"species": "H", "name": "hydrogen atom", "formula": "H", "smiles": "[H]", "spin": "doublet", "⟨S²⟩_in_ωB97M-V": 0.75}], "run_times": ["search over shapes, conformers and spins, with the learned potential OrbMol-v2, 2 runs (3 to 4 atoms): 11 to 25 s each on 4 vCPUs (AMD EPYC).", "PBE0-D3(BJ) relaxations and vibrations, in the DFT code, 3 runs (1 to 4 atoms): 4 to 54 s each on 4 vCPUs (AMD EPYC, Intel Xeon).", "single points in four functionals, with PBE0's charges and bond orders, in the DFT code, 3 runs (1 to 4 atoms): 7 to 22 s each on 4 vCPUs (AMD EPYC, Intel Xeon).", "CCSD(T) in a triple-zeta basis, and MP2 in a quadruple-zeta one, in the DFT code, 3 runs (1 to 4 atoms): 2 to 16 s each on 4 vCPUs (AMD EPYC).", "PBE0-D3(BJ) single points of the two unrelaxed fragments, in the DFT code (3 atoms): 7 s on 4 vCPUs (AMD EPYC)."]}